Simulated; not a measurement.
{"defect": "a vacancy of O", "passivant": "2 F", "place": "0.6 Å into the amorphous Al₂O₃ from interface 1, amorphous Al₂O₃ under amorphous SiO₂", "stack": "amorphous Al₂O₃ on amorphous SiO₂", "series": ["the passivants of one O vacancy (at O128, a vacancy of O) in a stack of amorphous Al₂O₃ on amorphous SiO₂, by the passivant", "2 F at the O vacancy of amorphous SiO₂ in a stack of amorphous Al₂O₃ on amorphous SiO₂, by its depth at interface 1, amorphous Al₂O₃ under amorphous SiO₂"], "model": "The clean cell has 235 atoms and is 11.0 × 11.0 Å in the plane. It repeats 11 Å of amorphous Al₂O₃ and 13 Å of amorphous SiO₂, with no vacuum. The periodic stack has 11 Å of amorphous Al₂O₃ and 13 Å of amorphous SiO₂, with two abrupt interfaces and no hydrogen. Both glasses were melted and quenched together, with walls to keep their cations from mixing, on the learned potential NEP89, and then annealed on the learned potential PET-MAD, while a restraint kept the layers from polarising along the normal. This one was chosen from 8 that r²SCAN relaxed, by their energies, gaps, built-in fields and odd coordinations. r²SCAN aged it by keeping whichever of 140 local disturbances lowered it, and relaxed its atoms and its period at a fixed area. It is one model of many possible local structures.", "method": "Plane-wave PAW DFT in our DFT code, with waves that fade out about a cutoff of 510 eV and end at 561, the one k-point (¼, ¼, ¼) and 0.01 eV of Gaussian smearing. The meta-GGA r²SCAN and the screened hybrid HSE06 each relaxed all the atoms, at a fixed lattice. The learned potential PET-MAD, which knows no charge, relaxed 44 starts of the bare defect and 106 with the passivant, and proposed their forms. Rough neutral single points, and then the relaxed states' orbitals, suggested which charges could be stable with the Fermi level between about -0.5 and 7.0 eV on HSE06's scale below. No charge past ±4 was tried, nor past ±2 in a cell that differs from the clean one only by an O atom or an added H. r²SCAN relaxed the likeliest forms, and any that were built by rule, with the charge +2, +1 or 0 when bare and +2, +1 or 0 with the passivant. In each charge that the bare defect or the passivated one held, it also relaxed any new form among the lowest two that another learned potential found from those forms and 32 or more distortions. For the bare and the passivated defect that search had two rounds, whose starts and forms are counted together, repeats included. The second had more and other distortions, and handed up to twice as many forms to r²SCAN. HSE06 relaxed the lowest of them, and further starts. Each charge's lowest state was then solved again with a free spin and a search for lower electronic states. A charge counts only if it stays at the defect, and its periodic images are removed by this study's own solution of Komsa and Pasquarello's model for layered dielectrics. The single points are only of the charges that HSE06 holds. So small a cell can't show a shallow level. A layer's band edges are calculated apart, in the same functional on a k-mesh, and lined up by the potential at its inner atoms. They are the bulk material's, and lack a thin layer's confinement, though a monolayer's are those of the lone sheet. A crystal's have r²SCAN's shift from spin–orbit coupling, which nothing else has, and a glass's lie in the tails of its bands. No energy has vibrations or temperature.", "known_errors": "Against 10 measured activation energies of H₂'s reaction with dangling bonds and of the H's loss, with zero-point terms, HSE06 was 0.35 eV off on average (16% of their size). That missed our marks, but beat predicting no change between like cases. The others' mean misses were: HISS 0.36 eV (17%), r²SCAN 0.39 eV (18%). At the Si and Ge of a channel, its barriers counted from H₂ in the gas were on average 0.33 eV too low (21%), and its energies to free an H atom 0.48 eV too high (18%). Some of the measured barriers count from H₂ dissolved in the oxide, which could move that first error by 0.1 eV (6%) either way. Those are all in Si, SiGe, SiC or SiO₂, and no other material's, passivant's or step's energy was checked. r²SCAN's anharmonic X–H stretches were on average 2.6% from 12 measured ones, some of them on free surfaces. That failed our check, as it did no better between like cases than predicting no change. Against 10 measured levels of dangling bonds at Si and SiC under SiO₂, HSE06 was 0.58 eV off on average (28% of the gap). That failed our check, as it did no better between like cases than predicting no change. On Si its +1/0 levels were on average 0.31 eV too low (28%), and its 0/−1 levels 0.13 eV too high (12%). On SiC those of a C adatom over a second-layer C, which may not be the measured centre, were 2.01 eV too high (62%). Against 46 measured levels of main-group defects in bulk crystals, placed in the middle of such stacks' channels, HSE06 gave a value for 43, and was 0.13 eV off on average (7% of the gap). That missed our marks, but beat predicting no change between like cases. Against 24 measured levels of transition metals placed likewise, HSE06 was 0.18 eV off on average (13% of the gap). That passed our check. Against 9 measured levels in insulators, which are less surely assigned, HSE06 gave a value for 7, and was 0.54 eV off on average (8% of the insulator's calculated gap), mostly too low. That missed our marks, but beat predicting no change between like cases. Against 36 measured valence offsets at insulators, HSE06 was 0.73 eV off on average (36% of their size), mostly too low. That missed our marks, but beat predicting no change between like cases. HSE06's isotropic hyperfine couplings were a median of 22% from 9 measured ones. That missed our marks, but beat predicting no change between like cases. A 4×4 k-mesh moved r²SCAN's formation energies of seven defects by up to 0.03 eV (about 1%) in a stack on Si that is 12 Å wide, and a Si vacancy's by 0.18 eV (about 5%) in one of 11 Å. The search for forms had one round unless the method says two, and it can miss a lower one, above all in a glass. After one round, a harder search put some charge over 0.1 eV lower in r²SCAN in 18 of 70 random defects, by 0.55 eV on average (19% of those formation energies) and up to 1.3. After two, a third round did so in 8 of 50 others, by 0.47 eV on average (23% of those formation energies) and up to 1.0. A state with fewer than two unpaired electrons had our DFT code's light search for lower electronic states, and its standard one lowered none of 180 such states. In 139 defects, VASP's r²SCAN levels on the same structures differed by 0.02 eV on average (0.8% of the first layer's HSE06 gap). In 73 cases drawn at random, a wider search from another seed found a passivated form over 0.1 eV lower in r²SCAN for 21, by up to 3.44 eV (74% of its binding energy). In 69 cases, VASP's r²SCAN binding energy on the same structures differed by 0.03 eV on average (0.5%).", "notes": ["The lone interstitial: In HSE06's charge −1 it brings the new bond Si151–F236. Charge +1 is lower in part of the gap, with holes in a new bond between two of the stack's anions beside the F.", "Bare: In charge +2 and +1 the atoms ended in different forms in HSE06 and r²SCAN, so part of their difference is one of structure.", "Bare: No vacancy was annealed. An ionic glass can close up around an ionised one, so charge +2 may reach lower forms, which would raise its levels. In two bulk cells of amorphous IGZO, anneals gained 0.5 to 0.9 eV, though much of that may have been the glass's own ageing.", "With the passivant: Other charges were tried only in r²SCAN, which gave none that HSE06 took up. This cell can't show a shallow level."], "conventions": "Edges, levels and orbitals count from each functional's own valence edge of amorphous Al₂O₃, where that layer comes nearest to the bare defect, though a lone interstitial inside that layer counts from the edge at its own place. A built-in field makes that edge vary with depth, which moves any energy that changes the charge. A binding energy is what it takes to remove the passivant, and a reaction energy is negative where passivation gives energy off. An energy at an edge or at mid-gap has the Fermi level there in amorphous Al₂O₃, and each defect in its lowest held charge. Atoms keep their numbers in the clean stack, added ones follow those, and z runs across the layers. Each near atom is at its periodic image nearest the defect, so a bond may cross the cell's edge. An IAO charge is an atom's charge in our DFT code's intrinsic atomic orbitals.", "band_edges_eV": {"HSE06": {"amorphous Al₂O₃": {"valence": 0.0, "conduction": 5.44}, "amorphous SiO₂": {"valence": -0.52, "conduction": 6.95}}, "HISS": {"amorphous Al₂O₃": {"valence": 0.0, "conduction": 6.51}, "amorphous SiO₂": {"valence": -0.51, "conduction": 8.03}}, "TASK": {"amorphous Al₂O₃": {"valence": 0.0, "conduction": 6.12}, "amorphous SiO₂": {"valence": -0.52, "conduction": 7.97}}, "r²SCAN": {"amorphous Al₂O₃": {"valence": 0.0, "conduction": 4.37}, "amorphous SiO₂": {"valence": -0.51, "conduction": 5.85}}}, "binding_energy_eV": {"against 2 free F atoms": {"with both in charge 0": {"HSE06": 10.3, "HISS": 10.66, "r²SCAN": 10.92}, "at the valence edge": {"HSE06": 5.0, "HISS": 3.94, "r²SCAN": 7.35}, "at mid-gap": {"HSE06": 10.3, "HISS": 10.45, "r²SCAN": 10.92}, "at the conduction edge": {"HSE06": 10.3, "HISS": 10.66, "r²SCAN": 10.92}}, "against 2 separate atoms of interstitial F, as found at one place 4.7 Å into the amorphous SiO₂": {"at the valence edge, with that as the fluoride ion": {"HSE06": 6.01, "r²SCAN": 6.1}, "at mid-gap, with that as the fluoride ion": {"HSE06": 5.87, "r²SCAN": 5.29}, "at the conduction edge, with that as the fluoride ion": {"HSE06": 0.44, "r²SCAN": 0.92}, "at the valence edge, with that in its lowest charge, which in HSE06 is +1": {"HSE06": 1.36, "r²SCAN": 4.05}}}, "reaction_energy_at_mid-gap_eV": {"exchanging atoms with F₂ molecules": {"HSE06": -8.75, "HISS": -9.15, "r²SCAN": -9.21}, "from 2 HF, giving off H₂": {"HSE06": -2.94, "HISS": -3.07, "r²SCAN": -3.57}}, "effect on the gap of amorphous Al₂O₃": {"bare, it has a deep level in the gap; with the passivant, it is neutral across the gap": ["HSE06", "HISS", "r²SCAN"]}, "lowest_held_charges_as_the_Fermi_level_rises_through_that_gap": {"bare": {"HSE06": ["+2", "0"], "HISS": ["+2", "0"], "TASK": ["+2", "0"], "r²SCAN": ["+2", "0"]}, "passivated": {"HSE06": ["0"], "HISS": ["0"], "r²SCAN": ["0"]}}, "charge_transition_levels_eV": {"bare": {"+2/+1, which are never the lowest together in HSE06": {"HSE06": 3.28, "HISS": 3.98, "TASK": 2.38, "r²SCAN": 2.3}, "+2/0": {"HSE06": 2.65, "HISS": 3.36, "TASK": 1.93, "r²SCAN": 1.78}, "+1/0, which are never the lowest together in HSE06": {"HSE06": 2.03, "HISS": 2.73, "TASK": 1.49, "r²SCAN": 1.26}}, "passivated": "No deep level was found."}, "agreement_of_the_functionals": {"spread_of_the_binding_energy_at_mid-gap": "0.62 eV, or 6% of HSE06's binding energy", "all_give_the_reaction_with_the_elements_one_sign": true, "all_give_one_effect_on_the_gap": true}, "bare_at_mid-gap_in_HSE06": [{"charge": "0", "net_spin_moment_mu_B": 0, "atoms": [{"atom": "Si132", "bonds_angstrom": {"O110": 1.629, "O65": 1.64, "O208": 1.709, "Al38": 2.388}, "bond_angles_degrees": [93.9, 95.7, 102.0, 107.7, 107.9, 145.6], "iao_charge": 1.26, "iao_charge_in_the_clean_stack": 1.76}, {"atom": "Al38", "bonds_angstrom": {"O96": 1.769, "O98": 1.769, "O70": 1.776, "Si132": 2.388}, "bond_angles_degrees": [90.7, 92.7, 99.0, 102.4, 119.8, 154.8], "iao_charge": 0.99, "iao_charge_in_the_clean_stack": 1.34}], "distances_across_the_defect_angstrom": {"Si132–Al38": 2.39}, "largest_move_of_a_host_atom_angstrom": {"within 5 Å": 0.17, "beyond": 0.15}, "localised_orbitals": [{"eV": 1.46, "spin": "both", "filling": 1.0, "share_on_the_near_atoms": 0.94, "largest_shares": {"Si132": 0.34, "Al38": 0.23, "O110": 0.13, "O208": 0.09}}], "included_correction_for_periodic_images_eV": 0.0}], "passivated_in_HSE06": [{"charge": "0", "net_spin_moment_mu_B": 0, "atoms": [{"atom": "F236", "bonds_angstrom": {"Si132": 1.695, "Al38": 1.818}, "bond_angles_degrees": [111.9], "iao_charge": -0.45}, {"atom": "F237", "bonds_angstrom": {"Al50": 1.743}, "iao_charge": -0.6}, {"atom": "Si132", "bonds_angstrom": {"O110": 1.582, "O65": 1.584, "O208": 1.616, "F236": 1.695}, "bond_angles_degrees": [102.2, 102.3, 106.4, 108.3, 111.4, 124.0], "iao_charge": 1.83, "iao_charge_in_the_clean_stack": 1.76}, {"atom": "Al38", "bonds_angstrom": {"O98": 1.706, "O70": 1.721, "O96": 1.723, "F236": 1.818}, "bond_angles_degrees": [96.6, 101.6, 105.8, 107.3, 119.7, 127.0], "iao_charge": 1.41, "iao_charge_in_the_clean_stack": 1.34}], "distances_across_the_defect_angstrom": {"Si132–Al38": 2.91}, "new_bonds_angstrom": {"Al38–F236": 1.82, "Al50–F237": 1.74, "Si132–F236": 1.7}, "largest_move_of_a_host_atom_angstrom": {"within 5 Å": 0.51, "beyond": 0.19}, "included_correction_for_periodic_images_eV": 0.0, "near_atoms_angstrom": {"F236": [-0.76, -0.19, -0.32], "Si132": [-0.62, 1.46, 0.02], "F237": [1.53, 0.55, 0.64], "O208": [0.47, 1.95, -1.07], "O65": [-0.48, 1.72, 1.58], "Al38": [-1.39, -0.49, -2.0], "O57": [0.0, -2.83, -0.03], "O110": [-2.02, 2.02, -0.46], "Al50": [2.25, 1.88, -0.24], "O70": [-0.19, 0.29, -2.96], "O80": [-1.73, -1.86, 1.9], "O64": [2.61, -2.01, -0.87], "O98": [-2.98, 0.06, -1.71], "Si162": [-1.24, -3.07, 0.95], "O213": [3.24, 0.7, -1.31], "O96": [-1.51, -2.1, -2.6], "Si136": [0.45, 2.9, 2.21], "O219": [1.6, 3.19, 1.07], "O122": [3.87, 1.81, 0.91], "O107": [2.88, 1.01, 3.3], "O196": [4.48, -0.88, 0.6]}}], "higher_forms_with_the_passivant": {"charge 0": {"r²SCAN": [{"eV_higher": 0.32, "net_spin_moment_mu_B": 0, "new_bonds_angstrom": {"Al13–F236": 1.85, "Al36–O96": 1.97, "Al38–F236": 1.74, "Si132–F237": 1.58}}, {"eV_higher": 0.39, "net_spin_moment_mu_B": 0, "new_bonds_angstrom": {"Al11–F237": 1.97, "Al38–F236": 1.92, "Al38–F237": 1.82, "Si132–F236": 1.64}}]}}, "charges_tried_and_not_held_with_the_passivant": {"r²SCAN": {"+2": "a hole lay in the stack's own filled states, wholly or in part", "+1": "a hole lay in the stack's own filled states, wholly or in part"}}, "binding_energy_in_a_second_code_eV": {"about": "r²SCAN single points on the same structures, against 2 free F atoms, with both cells in charge 0 and no correction for their images.", "VASP 6.6.1": 10.88, "our DFT code": 10.92}, "run_times": ["r²SCAN relaxation in our DFT code, 46 runs (234 to 236 atoms): 40 to 1,428 s each on 16 vCPUs (AMD EPYC, AMD EPYC 9755, AMD EPYC 9R45, Intel Xeon, Intel Xeon 6975P-C, Intel Xeon Platinum 8259CL).", "search of the defect's forms with the learned potential PET-MAD, 6 runs (234 to 236 atoms): 280 to 594 s each on 16 vCPUs (AMD EPYC, Intel Xeon).", "r²SCAN single point with a search for lower states in our DFT code, 8 runs (234 to 236 atoms): 67 to 225 s each on 16 vCPUs (AMD EPYC, AMD EPYC 9755, Intel Xeon).", "r²SCAN rough single points on the proposed forms in our DFT code, 14 runs (234 to 236 atoms): 28 to 254 s each on 16 vCPUs (AMD EPYC, AMD EPYC 9R45, Intel Xeon, Intel Xeon Platinum 8375C).", "relaxations with a learned potential, and not DFT, 12 runs (234 to 236 atoms): 7 to 16 s each on one shared H100.", "HSE06 relaxation in our DFT code (235 atoms): 16 s on one H200.", "HSE06 single point with a search for lower states in our DFT code (235 atoms): 25 s on one H200.", "HSE06 relaxation in our DFT code, 9 runs (234 to 236 atoms): 154 to 1,827 s each on 16 vCPUs (AMD EPYC, Intel Xeon).", "HSE06 single point with a search for lower states in our DFT code, 7 runs (234 to 236 atoms): 680 to 2,341 s each on 16 vCPUs (AMD EPYC, Intel Xeon).", "HISS single point with a search for lower states in our DFT code, 4 runs (234 to 236 atoms): 636 to 1,798 s each on 16 vCPUs (AMD EPYC, Intel Xeon).", "HISS single point with a search for lower states in our DFT code (235 atoms): 36 s on one H200.", "TASK single point with a search for lower states in our DFT code, 4 runs (234 to 235 atoms): 71 to 247 s each on 16 vCPUs (AMD EPYC, Intel Xeon)."]}